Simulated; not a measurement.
{"formula": "Zr3Pd3ZnIn2", "space_group": "Amm2", "property": "optical response and colour of a metal", "method": {"name": "r²SCAN", "program": "dft", "known_error": "In our tests on 21 metals, its reflectance near 633 nm missed the measured one by 4 percentage points in the median, but by 19 to 28 in copper, TiN and AuAl₂, and in an earlier test by 38 in VN."}, "notes": ["The spectrum is that of independent particles, without local fields or spin–orbit coupling. The free electrons' damping isn't calculated, but taken as 0.1 eV. The transitions between bands are smeared by 0.1 eV, and their lifetimes, which would smooth peaks and dips, are left out.", "A reflectance is a flat surface's at normal incidence, and the colour is that of its mirror reflection in daylight. They and ε are means over polarisations. The film is free-standing and has that mean ε, and the sunlight is AM1.5G. The sphere is far smaller than the wavelength, and a value for a range is a mean over photon energy.", "The lowest plasmon is taken as the first energy at which ε₁ rises through zero with an ε₂ under 2, or under 5 if that zero is sharp. The strongest peak of energy loss can lie far higher. Over 8 eV ε₁ often grazes zero, so the plasmon can be many eV wide, and another zero could have counted. Its energy hasn't been tested against measurement."], "structure": {"cell": {"a": 3.478, "b": 12.988, "c": 7.456}, "sites": [["Zr", "2a", 0, 0, 0], ["Zr", "4d", 0, 0.1909, 0.3789], ["Pd", "2a", 0, 0, 0.5646], ["Pd", "4e", 0.5, 0.1663, 0.0909], ["Zn", "2b", 0.5, 0, 0.308], ["In", "4e", 0.5, 0.1322, 0.7231]], "relaxed_in": "r²SCAN", "starting_structure": "a calculated one from the Open Quantum Materials Database"}, "values": {"unscreened_plasma_energy_of_free_electrons_eV": 2.71, "least_unscreened_plasma_energy_over_polarisations_eV": 1.16, "polarisation_of_plasmon_and_onset": "along a", "lowest_plasmon_eV": 12.95, "interband_onset_eV": null, "reflectance_percent": {"450 nm": 51, "550 nm": 57, "633 nm": 56, "650 nm": 56}, "permittivity_at_633_nm": {"ε1": 3.8, "ε2": 26}, "interband_ε2": {"0.5 eV": 47, "0.75 eV": 36, "1 eV": 20, "1.25 eV": 25, "1.5 eV": 31, "2 eV": 26, "3 eV": 14, "5 eV": 11}, "colour_CIELAB": {"L*": 80, "a*": -1, "b*": 5, "C*": 5}, "sunlight_absorbed_by_an_opaque_piece_percent": 44, "daylight_through_a_10_nm_film_percent": 19, "width_of_hyperbolic_range_eV": 0.17, "absorption_of_a_small_sphere_in_water_um2_per_um3": {"400 to 700 nm": 14, "700 to 1350 nm": 3.9}, "mean_interband_ε2_from_800_to_2500_nm": 30}, "ground_state": {"method": "r²SCAN", "program": "dft", "energy_above_hull_meV_per_atom": 4, "magnetic_order": "none"}, "notes_on_the_results": {"notes": ["The free electrons' plasma energy is 2.71 eV (4.3 along a, 1.2 along b and 1.4 along c). The plasmon is given for light polarised along a, where the crystal conducts best. That polarisation's ε₁ first rises through zero at 0.97 eV, but with an ε₂ of 16 that is too damped to count as a plasmon. The lowest zero that is sharp, or has little loss, is the plasmon at 12.95 eV.", "Up to 8 eV, the mean ε₂ of the transitions between bands has local peaks of 47 at 0.5 eV and 32 at 1.6 eV. For light polarised along a, the ε₂ of the transitions between bands is already over 1 at 0.3 eV, the lowest energy that is looked at, so no onset is given. A clear window, in which it stays under 1 just above the plasmon, is looked for only where the plasmon lies under 5 eV.", "At 633 nm, depending on the polarisation, it reflects 52% along a, 58% along b and 57% along c, a contrast of 5 points by the unrounded values.", "The absorption of a small sphere of it in water has no strong, clear peak between 0.5 and 5 eV, but rises to 48 μm² per μm³ by 5 eV. The sphere's plasmon needs ε₁ near −3.5 and a small ε₂.", "From 0.3 eV, the lowest energy that is looked at, to 0.47 eV the crystal is hyperbolic: ε₁ is negative for one polarisation and positive for another, and in both larger in size than ε₂. The loss matters least at 0.40 eV, where ε is −95 + 66i along a, 59 + 50i along b and 63 + 40i along c. Its upper end is set by the positive ε₁, and just beyond it ε is 54 + 55i along c."]}, "run_times": {"this_property": ["r²SCAN single point with independent-particle optics (9 atoms, 336 k-points, 84-point k-mesh for the optics, 146 bands, k·p interpolation between the k-points): 1.7 min on 4 vCPUs (AMD EPYC)."]}}